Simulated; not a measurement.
{"defect": "a dangling bond on Si, backed by two Si and one Ge", "passivant": "H", "place": "0.7 Å into the Si₀.₇₅Ge₀.₂₅ from interface 1, strained Si₀.₇₅Ge₀.₂₅(110) under nitrided SiO₂", "stack": "nitrided SiO₂ on strained Si₀.₇₅Ge₀.₂₅(110)", "series": ["one dangling bond's passivants (at H121, a dangling bond on Si, backed by two Si and one Ge) in a stack of nitrided SiO₂ on strained Si₀.₇₅Ge₀.₂₅(110), by the passivant", "H on the dangling bonds in a stack of nitrided SiO₂ on strained Si₀.₇₅Ge₀.₂₅(110)"], "model": "The clean cell has 235 atoms and is 10.9 × 11.5 Å in the plane. It repeats 19 Å of Si₀.₇₅Ge₀.₂₅ and 13 Å of amorphous SiO₂, with no vacuum. In the plane the Si₀.₇₅Ge₀.₂₅ has r²SCAN's lattice constant of Si (a = 5.444 Å). The alloy has its share of Ge in each plane, at random, but its atoms that bond to the film's anions are all Si, and so are those that bear H. Its band edges are those of a 16-atom cell, which in r²SCAN lay within 0.06 eV (about 10% of the gap) of the mean of six random 64-atom ones. The film is one small, fully bonded network of about 2.3 g/cm³, which stands in for the glass. It has five N atoms near interface 1 and three near interface 2, but its band edges and permittivity are taken as the pure oxide's. The channel's atoms with one, two and three bonds to O or N number 11, 0 and 0 at interface 1, and 10, 0 and 1 at interface 2. The cell has the bonds of a model of nitrided SiO₂ on Si(110). That is one of 48 networks that were annealed by switching bonds under a model of springs, with four H atoms on chosen sorts of site. The learned potential PET-MAD relaxed the lowest, and r²SCAN chose among eight for a low energy, a clean gap, a small field in the channel and a usual density. The cell was aged until 47 anneals and pushes with PET-MAD proposed nothing that r²SCAN put 0.01 eV lower. r²SCAN then relaxed its atoms and its period. A real interface has many local structures, and this is only one.", "method": "Plane-wave PAW DFT in our DFT code, with waves that fade out about a cutoff of 510 eV and end at 561, the one k-point (¼, ¼, ¼) and 0.01 eV of Gaussian smearing. The meta-GGA r²SCAN and the screened hybrid HSE06 each relaxed all the atoms, at a fixed lattice. The learned potential PET-MAD, which knows no charge, relaxed 10 starts of the bare defect and 12 with the passivant, and proposed their forms. Rough neutral single points, and then the relaxed states' orbitals, suggested which charges could be stable with the Fermi level between about -1.6 and 2.5 eV on HSE06's scale below. No charge past ±4 was tried, nor past ±2 in a cell that differs from the clean one only by an O atom or an added H. r²SCAN relaxed the likeliest forms, and any that were built by rule, with the charge +3, +1, 0 or −1 when bare and 0 with the passivant. In each charge that the passivated one held, it also relaxed any new form among the lowest two that another learned potential found from those forms and 32 or more distortions. HSE06 relaxed the lowest of them, and further starts. Each charge's lowest state was then solved again with a free spin and a search for lower electronic states. A charge counts only if it stays at the defect, and its periodic images are removed by this study's own solution of Komsa and Pasquarello's model for layered dielectrics. The single points are only of the charges that HSE06 holds. So small a cell can't show a shallow level. A layer's band edges are calculated apart, in the same functional on a k-mesh, and lined up by the potential at its inner atoms. They are the bulk material's, and lack a thin layer's confinement, though a monolayer's are those of the lone sheet. A crystal's have r²SCAN's shift from spin–orbit coupling, which nothing else has, and a glass's lie in the tails of its bands. No energy has vibrations or temperature.", "known_errors": "Against 10 measured activation energies of H₂'s reaction with dangling bonds and of the H's loss, with zero-point terms, HSE06 was 0.35 eV off on average (16% of their size). That missed our marks, but beat predicting no change between like cases. The others' mean misses were: HISS 0.36 eV (17%), r²SCAN 0.39 eV (18%). At the Si and Ge of a channel, its barriers counted from H₂ in the gas were on average 0.33 eV too low (21%), and its energies to free an H atom 0.48 eV too high (18%). Some of the measured barriers count from H₂ dissolved in the oxide, which could move that first error by 0.1 eV (6%) either way. Those are all in Si, SiGe, SiC or SiO₂, and no other material's, passivant's or step's energy was checked. r²SCAN's anharmonic X–H stretches were on average 2.6% from 12 measured ones, some of them on free surfaces. That failed our check, as it did no better between like cases than predicting no change. Against 10 measured levels of dangling bonds at Si and SiC under SiO₂, HSE06 was 0.58 eV off on average (28% of the gap). That failed our check, as it did no better between like cases than predicting no change. On Si its +1/0 levels were on average 0.31 eV too low (28%), and its 0/−1 levels 0.13 eV too high (12%). On SiC those of a C adatom over a second-layer C, which may not be the measured centre, were 2.01 eV too high (62%). Against 46 measured levels of main-group defects in bulk crystals, placed in the middle of such stacks' channels, HSE06 gave a value for 43, and was 0.13 eV off on average (7% of the gap). That missed our marks, but beat predicting no change between like cases. Against 24 measured levels of transition metals placed likewise, HSE06 was 0.18 eV off on average (13% of the gap). That passed our check. Against 9 measured levels in insulators, which are less surely assigned, HSE06 gave a value for 7, and was 0.54 eV off on average (8% of the insulator's calculated gap), mostly too low. That missed our marks, but beat predicting no change between like cases. Against 36 measured valence offsets at insulators, HSE06 was 0.73 eV off on average (36% of their size), mostly too low. That missed our marks, but beat predicting no change between like cases. HSE06's isotropic hyperfine couplings were a median of 22% from 9 measured ones. That missed our marks, but beat predicting no change between like cases. A 4×4 k-mesh moved r²SCAN's formation energies of seven defects by up to 0.03 eV (about 1%) in a stack on Si that is 12 Å wide, and a Si vacancy's by 0.18 eV (about 5%) in one of 11 Å. The search for forms had one round unless the method says two, and it can miss a lower one, above all in a glass. After one round, a harder search put some charge over 0.1 eV lower in r²SCAN in 18 of 70 random defects, by 0.55 eV on average (19% of those formation energies) and up to 1.3. After two, a third round did so in 8 of 50 others, by 0.47 eV on average (23% of those formation energies) and up to 1.0. A state with fewer than two unpaired electrons had our DFT code's light search for lower electronic states, and its standard one lowered none of 180 such states. In 139 defects, VASP's r²SCAN levels on the same structures differed by 0.02 eV on average (0.8% of the first layer's HSE06 gap). In 73 cases drawn at random, a wider search from another seed found a passivated form over 0.1 eV lower in r²SCAN for 21, by up to 3.44 eV (74% of its binding energy). In 69 cases, VASP's r²SCAN binding energy on the same structures differed by 0.03 eV on average (0.5%).", "notes": ["The passivated site is the clean stack's own, which was built round this H.", "In each charge the search preferred forms in which the passivant stays as a cap on that atom. One with other bonds can be lower.", "The lone interstitial: In HSE06's charge +1 it brings the new bonds Si57–H236 and Si65–H236. In HSE06's charge −1 it brings the new bond Si65–H236.", "Bare: At a level outside the gap of Si₀.₇₅Ge₀.₂₅, one of the two charges would in time give its carrier to those bands. It stays at the defect here, since this thin cell's gap is wider or its own atoms hold it.", "With the passivant: No other charge was run, as no form had an orbital at the defect that could take one in that range. This cell can't show a shallow level."], "conventions": "Edges, levels and orbitals count from each functional's own valence edge of Si₀.₇₅Ge₀.₂₅, where that layer comes nearest to the bare defect, though a lone interstitial inside that layer counts from the edge at its own place. A built-in field makes that edge vary with depth, which moves any energy that changes the charge. A binding energy is what it takes to remove the passivant, and a reaction energy is negative where passivation gives energy off. An energy at an edge or at mid-gap has the Fermi level there in Si₀.₇₅Ge₀.₂₅, and each defect in its lowest held charge. Atoms keep their numbers in the clean stack, added ones follow those, and z runs across the layers. Each near atom is at its periodic image nearest the defect, so a bond may cross the cell's edge. An IAO charge is an atom's charge in our DFT code's intrinsic atomic orbitals.", "band_edges_eV": {"HSE06": {"Si₀.₇₅Ge₀.₂₅": {"valence": 0.0, "conduction": 0.9}, "amorphous SiO₂": {"valence": -3.77, "conduction": 3.7}}, "HISS": {"Si₀.₇₅Ge₀.₂₅": {"valence": 0.0, "conduction": 1.16}, "amorphous SiO₂": {"valence": -4.26, "conduction": 4.29}}, "TASK": {"Si₀.₇₅Ge₀.₂₅": {"valence": 0.0, "conduction": 0.82}, "amorphous SiO₂": {"valence": -3.55, "conduction": 4.94}}, "r²SCAN": {"Si₀.₇₅Ge₀.₂₅": {"valence": 0.0, "conduction": 0.55}, "amorphous SiO₂": {"valence": -3.17, "conduction": 3.19}}, "G₀W₀ from HSE06, in the bulk crystal, on HSE06's scale, with no like correction to the defect's levels": {"known_error": "G₀W₀'s edges aren't shown to be better than the hybrids'. It has no vertex terms or vibrations, its gap of Si is 1.41 eV, or 26% over the 1.12 measured at room temperature, and a start from r²SCAN made seven crystals' gaps 6 to 15% narrower.", "Si₀.₇₅Ge₀.₂₅": {"valence": -0.55, "conduction": 0.61}}}, "binding_energy_eV": {"against a free H atom": {"with both in charge 0": {"HSE06": 3.43, "HISS": 3.49, "r²SCAN": 3.44}, "at the valence edge": {"HSE06": 3.43, "HISS": 3.49, "r²SCAN": 3.44}, "at mid-gap": {"HSE06": 3.43, "HISS": 3.49, "r²SCAN": 3.44}, "at the conduction edge": {"HSE06": 3.21, "HISS": 3.35, "r²SCAN": 3.33}}, "against interstitial H, as found at one place 9.5 Å into the Si₀.₇₅Ge₀.₂₅": {"at the valence edge, where HSE06 gives that the charge +1": {"HSE06": 2.21, "r²SCAN": 2.32}, "at mid-gap, where HSE06 gives that the charge +1": {"HSE06": 2.66, "r²SCAN": 2.59}, "at the conduction edge, where HSE06 gives that the charge −1": {"HSE06": 2.1, "r²SCAN": 2.26}}}, "reaction_energy_at_mid-gap_eV": {"exchanging atoms with H₂ molecules": {"HSE06": -1.16, "HISS": -1.23, "r²SCAN": -1.1}}, "effect on the gap of Si₀.₇₅Ge₀.₂₅": {"bare, it has a deep level in the gap; with the passivant, it is neutral across the gap": ["HSE06", "HISS", "r²SCAN"]}, "lowest_held_charges_as_the_Fermi_level_rises_through_that_gap": {"bare": {"HSE06": ["0", "−1"], "HISS": ["0", "−1"], "TASK": ["0", "−1"], "r²SCAN": ["0", "−1"]}, "passivated": {"HSE06": ["0"], "HISS": ["0"], "r²SCAN": ["0"]}}, "charge_transition_levels_eV": {"bare": {"+1/0": {"HSE06": -0.11, "HISS": -0.05, "TASK": -0.39, "r²SCAN": -0.28}, "0/−1": {"HSE06": 0.68, "HISS": 1.01, "TASK": 0.47, "r²SCAN": 0.45}}, "passivated": "No deep level was found."}, "agreement_of_the_functionals": {"spread_of_the_binding_energy_at_mid-gap": "0.06 eV, or 2% of HSE06's binding energy", "all_give_the_reaction_with_the_elements_one_sign": true, "all_give_one_effect_on_the_gap": true}, "bare_at_mid-gap_in_HSE06": [{"charge": "0", "net_spin_moment_mu_B": 1, "atoms": [{"atom": "Si112", "bonds_angstrom": {"Si109": 2.323, "Si119": 2.344, "Ge101": 2.363}, "bond_angles_degrees": [110.5, 110.7, 111.6], "iao_charge": -0.07, "iao_charge_in_the_clean_stack": 0.04}], "largest_move_of_a_host_atom_angstrom": {"within 5 Å": 0.05, "beyond": 0.01}, "hirshfeld_spins": {"Si112": 0.57}, "hyperfine_couplings_MHz": [{"atom": "Si112", "isotope": "Si-29", "isotropic": -276.5, "principal_values": [-412.6, -209.5, -207.4]}, {"atom": "Si97", "isotope": "Si-29", "isotropic": -34.7, "principal_values": [-45.9, -29.5, -28.7]}, {"atom": "Si100", "isotope": "Si-29", "isotropic": -36.3, "principal_values": [-45.8, -32.4, -30.7]}, {"atom": "Ge89", "isotope": "Ge-73", "isotropic": -15.7, "principal_values": [-20.5, -13.5, -13.2]}], "localised_orbitals": [{"eV": 1.07, "spin": "down", "filling": 0.0, "share_on_the_near_atoms": 0.73, "largest_shares": {"Si112": 0.41}}], "included_correction_for_periodic_images_eV": 0.0}], "passivated_in_HSE06": [{"charge": "0", "net_spin_moment_mu_B": 0, "atoms": [{"atom": "Si112", "bonds_angstrom": {"H121": 1.488, "Si109": 2.334, "Si119": 2.359, "Ge101": 2.379}, "bond_angles_degrees": [108.4, 108.6, 109.4, 109.4, 110.3, 110.7], "iao_charge": 0.04, "iao_charge_in_the_clean_stack": 0.04}, {"atom": "H121", "bonds_angstrom": {"Si112": 1.488}, "iao_charge": -0.06, "iao_charge_in_the_clean_stack": -0.06}], "distances_across_the_defect_angstrom": {"Si112–H121": 1.49}, "largest_move_of_a_host_atom_angstrom": {"within 5 Å": 0.0, "beyond": 0.0}, "included_correction_for_periodic_images_eV": 0.0, "near_atoms_angstrom": {"H121": [-0.43, 0.03, 0.61], "Si112": [0.43, -0.03, -0.61], "Si109": [1.72, -1.97, -0.51], "Ge101": [-0.99, -0.12, -2.52], "Si119": [1.81, 1.88, -0.75], "O196": [2.69, -1.66, 0.78], "O231": [-2.59, 2.1, 0.47], "O222": [2.91, 2.08, 0.47], "O211": [-1.59, 1.66, 2.87], "O193": [-0.67, -0.98, 3.49], "O168": [-3.3, -1.5, 1.03], "O216": [2.87, 0.45, 2.44], "Si117": [0.52, 3.81, -0.73], "Si102": [-2.34, -2.1, -2.37], "Si98": [-2.39, 1.79, -2.64], "Si151": [-1.11, 0.53, 3.95], "Si157": [-2.92, 2.14, 2.06], "Si100": [3.08, -2.04, -2.49], "Si97": [3.08, 1.82, -2.69]}}], "hydrogen's_vibrations_in_r²SCAN": {"charge": "0", "stretches_with_only_that_bond's_atoms_moving_per_cm": [{"bond": "Si112–H121", "length_angstrom": 1.49, "with_H": {"harmonic": 2181, "anharmonic_fundamental": 2114}, "with_D": {"harmonic": 1569, "anharmonic_fundamental": 1534}}], "harmonic_modes_of_its_H_with_all_other_atoms_held_per_cm": [578, 604, 2145], "their_zero_point_energy_eV": {"H": 0.206, "D": 0.146}}, "run_times": ["r²SCAN relaxation in our DFT code, 41 runs (234 to 236 atoms): 53 to 454 s each on 16 vCPUs (AMD EPYC, Intel Xeon, Intel Xeon 6975P-C, Intel Xeon Platinum 8488C).", "search of the defect's forms with the learned potential PET-MAD, 4 runs (234 to 236 atoms): 238 to 585 s each on 16 vCPUs (AMD EPYC).", "r²SCAN single point with a search for lower states in our DFT code, 10 runs (234 to 236 atoms): 123 to 388 s each on 16 vCPUs (AMD EPYC, Intel Xeon).", "r²SCAN rough single points on the proposed forms in our DFT code, 10 runs (234 to 236 atoms): 59 to 137 s each on 16 vCPUs (AMD EPYC, Intel Xeon, Intel Xeon 6975P-C).", "HSE06 relaxation in our DFT code, 10 runs (234 to 236 atoms): 222 to 788 s each on 16 vCPUs (AMD EPYC, Intel Xeon).", "HSE06 single point with a search for lower states in our DFT code, 4 runs (234 to 235 atoms): 30 to 40 s each on one H200.", "HISS single point with a search for lower states in our DFT code, 4 runs (234 to 235 atoms): 45 to 57 s each on one H200.", "TASK single point with a search for lower states in our DFT code, 4 runs (234 to 235 atoms): 108 to 494 s each on 16 vCPUs (AMD EPYC, Intel Xeon).", "relaxations with a learned potential, and not DFT, 7 runs (235 to 236 atoms): 4 to 12 s each on one shared H100.", "HSE06 single point with a search for lower states in our DFT code, 4 runs (235 to 236 atoms): 532 to 1,348 s each on 32 vCPUs (AMD EPYC, Intel Xeon).", "HISS single point with a search for lower states in our DFT code (235 atoms): 1,672 s on 32 vCPUs (Intel Xeon).", "r²SCAN displacements of hydrogen in our DFT code (235 atoms): 1,092 s on 16 vCPUs (Intel Xeon)."]}